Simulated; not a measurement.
{"subject": "Diffusion of one Pt adatom on monolayer 1T-HfS₂", "series": ["Adatoms on monolayer 1T-HfS₂, in which the adatom changes", "Pt adatoms on free-standing monolayers, in which the monolayer changes"], "substrate": "The cell has Hf₁₆S₃₂ and one adatom, in 14.53 × 14.53 Å at 60°, and is 18.4 Å high. The sheet is free-standing, with no atom held, and its unstrained r²SCAN+rVV10 lattice constant is 3.634 Å. The clean slab was relaxed in each semilocal method, also from one random shake, which found nothing lower by over 0.02 eV.", "method": {"r²SCAN+rVV10": "Plane-wave PAW in the DFT code, with a cutoff of 570 eV (the middle of a smooth one), 2 × 2 k-points centred on Γ, Gaussian smearing of 0.01 eV extrapolated to zero, and a dipole correction. Spin is collinear, with a free moment. Each site and saddle is converged to 0.03 eV/Å on DFT's own forces, and each saddle's DFT curvature along its path is negative or nearly zero, unless a doubt says otherwise. Forces had an SCF tolerance of 1e-6 eV an atom, which is looser than the default. Each energy had the default, and the program's search for lower electronic states.", "rev-vdW-DF2": "Converged in the same way at its own lattice constant (-0.1%), with a cutoff of 420 eV. Its points began at r²SCAN+rVV10's, and it had no search of its own for other sites or paths.", "PBEsol": "Converged in the same way at its own lattice constant (-1.0%), with a cutoff of 420 eV. Its points began at r²SCAN+rVV10's, and it had no search of its own for other sites or paths.", "HSE06+D3(BJ)": "Single points on r²SCAN+rVV10's structures, at 420 eV, with the search for lower electronic states. D3 has its published weights, under which its coefficients can jump along a path, so the barriers are HSE06's without it. Only each route's highest saddle was repeated.", "search": "The learned potential PET-MAD-S v1.6.0 and then PET-OMAD-S v1.0.0, corrected to this case's 13 r²SCAN+rVV10 points, proposed the structures. From 8 unlike places it found 3 sites and traced 3 paths between sites. Exchange with the surface's atoms isn't covered. Every energy here is DFT's, but which sites a saddle joins, and the stability of each point in other directions, rest on that corrected potential.", "left_out": "The energies have no zero-point or thermal part, and no spin–orbit coupling. The cell is neutral, and the surface has no defects but those named."}, "known_errors": ["Against 87 measured barriers on flat faces, mostly of metals, r²SCAN+rVV10's median error is 26% (0.08 eV), more often too high than too low, which misses our mark of 20%. Between cases that share an adatom or a substrate and differ by over 0.1 eV, it has the right order in 169 of 186 pairs, with a mean error of 47% of the mean difference. The measurements have errors too, and those of different laboratories sometimes differ severalfold. Only 9 of them aren't on metals (Ge(001), Si(001), TiO2(110), graphene), and there the median error is 31% (0.09 eV), or 26% in PBEsol.", "Against 26 measured adsorption energies of metal atoms, nearly all on metals, r²SCAN+rVV10's median error is 26% (0.53 eV; always guessing the measured median gives 15%), and it binds too strongly in 21. That misses our mark of 10%.", "A harder search from other starts, begun on another potential, was made for 10 random cases of this sort. It changed 1 of 8 barriers by over 0.03 eV (+0.03 eV), and 1 more had a value in only one of the searches. Rearranged structures are only met by chance, and it met one over 0.1 eV below the usual search's lowest in none of those cases. In one its lowest site was 0.4 eV (15%) higher.", "In 5 random cases on sheets, a wider cell changed barriers by a mean of 0.01 eV (2% of their mean size) and at most 0.02 eV, and adsorption energies by a mean of 0.03 eV (1% of their mean size) and at most 0.08 eV. In 1 case the larger cell gave no barrier."], "meanings": "An adsorption energy is from the clean slab and the free atom, and is negative where the atom binds. A barrier for hopping is the highest saddle on the lowest route that was found from the adatom's lowest site to a copy of it, less that site's energy. A structure counts as rearranged, and not as a site, if an atom of the slab has left its place, or if the adatom lies over 2 Å below where it would touch the slab from above (by covalent radii).", "energies_eV": {"barrier for hopping, in the easiest direction": {"r²SCAN+rVV10": 0.607, "rev-vdW-DF2": 0.55, "PBEsol": 0.666, "HSE06": 0.641}, "adsorption energy": {"r²SCAN+rVV10": -4.627, "rev-vdW-DF2": -4.61, "PBEsol": -5.355, "HSE06+D3(BJ)": -4.475}}, "agreement_between_methods": ["The barrier for hopping spans 0.116 eV among these 4 methods, or 19% of their mean size.", "The adsorption energy spans 0.880 eV among these 4 methods, or 18% of their mean size.", "They agree on the sign of each energy that more than one of them gives."], "rates_per_second": {"about": "At 25, 100, 250 and 400 °C, for crossing one copy of that saddle from the site that its barrier counts from, by transition-state theory with no tunnelling or recrossing. Every method takes r²SCAN+rVV10's prefactors, which treat the adatom alone, on a held slab, as a quantum harmonic oscillator. The prefactors haven't been checked against measurements, and an error of 0.1 eV in a barrier changes a rate 49-fold at 25 °C and 5.6-fold at 400 °C.", "hopping, in the easiest direction": {"prefactor": "2.1e12, 2.1e12, 2.1e12, 2.1e12 (from vibrations of 3.2, 3.2 and 3.3 THz at the site, and 3.5 and 4.8 THz across the saddle)", "r²SCAN+rVV10": "1.1e2, 1.3e4, 3.0e6, 5.9e7", "rev-vdW-DF2": "1.0e3, 7.8e4, 1.0e7, 1.6e8", "PBEsol": "1.1e1, 2.1e3, 8.0e5, 2.2e7", "HSE06": "3.0e1, 4.6e3, 1.4e6, 3.3e7", "fastest_over_slowest": "91, 37, 13, 7.4"}}, "routes_in_r²SCAN+rVV10": {"barrier for hopping, in the easiest direction": "Routes of this height span the whole plane. On the corrected potential one of them has 3 moves, of 0.9, 1.9 and 0.9 Å, and advances by (-3.6, 0.0) Å."}, "sites_and_saddles_in_r²SCAN+rVV10": {"lowest site": {"place": "the site above a chalcogen of the lower plane", "nearest_neighbours_A": "3 S at 2.33, 3 Hf at 2.83", "height_over_the_clean_slab's_outermost_atom_A": 0.55, "most_displaced_atom_of_the_slab": "S, by 0.22 Å", "adatom's_Bader_charge_e": -0.2, "adatom's_Hirshfeld_moment_muB": 0.0, "highest_filled_and_lowest_empty_level_at_the_sampled_k_points_from_the_vacuum_eV": {"r²SCAN+rVV10": [-6.24, -4.99], "HSE06+D3(BJ)": [-6.57, -4.81]}, "atoms_around_the_adatom_A": "Pt 0.00 0.00 0.00; S 0.00 2.28 -0.44; S -1.98 -1.14 -0.44; S 1.98 -1.14 -0.44; Hf -1.82 1.05 -1.90; Hf 1.82 1.05 -1.90; Hf 0.00 -2.10 -1.90; S 0.00 0.00 -3.38"}, "saddle of the hop": {"energy_over_the_lowest_site_eV": 0.607, "nearest_neighbours_A": "1 S at 2.22, 2 S at 2.50, 1 Hf at 2.50", "height_over_the_clean_slab's_outermost_atom_A": 0.29, "most_displaced_atom_of_the_slab": "S, by 1.02 Å, with its neighbours 1 Pt at 2.22, 2 Hf at 2.51 Å", "adatom's_Bader_charge_e": -0.25, "adatom's_Hirshfeld_moment_muB": 0.0, "highest_filled_and_lowest_empty_level_at_the_sampled_k_points_from_the_vacuum_eV": {"r²SCAN+rVV10": [-5.96, -5.01], "HSE06+D3(BJ)": [-6.28, -4.82]}, "adatom's_rough_share_of_the_motion_along_the_path": 0.73, "atoms_around_the_adatom_A": "Pt 0.00 0.00 0.00; S -1.90 1.09 0.38; S 2.37 0.62 -0.48; S 0.65 -2.37 -0.48; Hf 0.70 -0.40 -2.37; Hf -1.22 2.75 -1.39; Hf -2.99 -0.32 -1.39; S 0.49 1.89 -3.22; S -1.39 -1.37 -3.22; S 0.70 3.85 -0.20; S -2.99 -2.53 -0.20; Hf 2.42 2.80 -1.77; Hf -1.22 -3.49 -1.77"}, "other site 1": {"energy_over_the_lowest_site_eV": 0.165, "nearest_neighbours_A": "1 S at 2.24, 1 S at 2.31, 1 Hf at 2.55, 1 Hf at 2.82", "height_over_the_clean_slab's_outermost_atom_A": 0.4, "most_displaced_atom_of_the_slab": "S, by 0.91 Å, with its neighbours 1 Pt at 2.24, 1 Hf at 2.54, 1 Hf at 2.55 Å", "adatom's_Bader_charge_e": -0.31, "adatom's_Hirshfeld_moment_muB": 0.0, "highest_filled_and_lowest_empty_level_at_the_sampled_k_points_from_the_vacuum_eV": {"r²SCAN+rVV10": [-6.51, -5.02]}, "atoms_around_the_adatom_A": "Pt 0.00 0.00 0.00; S -1.14 1.92 0.19; S 1.37 -1.84 -0.33; Hf 1.37 0.34 -2.13; Hf -2.35 0.46 -1.49; S -2.54 -1.80 -0.27; Hf -0.61 -2.65 -1.69; S -0.69 -0.63 -3.22; S 3.05 1.39 -0.52; Hf -0.67 3.61 -1.67"}}, "clean_surface": {"band_edges_on_a_Γ_centred_3x3_mesh_from_the_vacuum_eV": {"r²SCAN+rVV10": [-6.71, -5.08], "HSE06+D3(BJ)": [-7.02, -4.89]}, "the_same_at_the_k_points_of_the_adatom's_runs,_which_can_miss_the_edges": {"r²SCAN+rVV10": [-6.71, -5.08], "HSE06+D3(BJ)": [-7.02, -4.89]}}, "free_atom": {"moment_muB": {"r²SCAN+rVV10": 2.0, "rev-vdW-DF2": 2.0, "PBEsol": 2.0, "HSE06+D3(BJ)": 2.0}, "has_fractional_occupations_in": ["rev-vdW-DF2", "PBEsol"]}, "run_times": ["r²SCAN+rVV10 scan of a sheet's lattice constant in the DFT code (3 atoms): 15 s on 8 vCPUs (AMD EPYC).", "r²SCAN+rVV10 relaxation of a clean slab (48 atoms): 100 s on 16 vCPUs (AMD EPYC).", "search for sites and paths on the learned potential PET-MAD-S v1.6.0 (49 atoms): 285 s on 8 vCPUs (AMD EPYC).", "r²SCAN+rVV10 single points that steer the search in the DFT code, 3 runs (49 atoms): 196 to 380 s each on 16 vCPUs (AMD EPYC 9755).", "search for sites and paths on the learned potential PET-OMAD-S v1.0.0, corrected to the DFT points so far, 2 runs (49 atoms): 110 to 118 s each on 8 vCPUs (AMD EPYC).", "r²SCAN+rVV10 points that settle a minimum, and its search for lower states, in the DFT code, 2 runs (49 atoms): 468 to 920 s each on 16 vCPUs (AMD EPYC, Intel Xeon).", "r²SCAN+rVV10 points that settle a saddle, and its search for lower states, in the DFT code (49 atoms): 565 s on 16 vCPUs (Intel Xeon).", "r²SCAN+rVV10 single point of a clean slab, with the search for lower states, in the DFT code (48 atoms): 295 s on 16 vCPUs (Intel Xeon).", "r²SCAN+rVV10 states of a free atom in the DFT code (1 atoms): 323 s on 8 vCPUs (AMD EPYC).", "r²SCAN+rVV10 single point of a clean slab, for its band edges, in the DFT code (48 atoms): 9 s on one H200.", "r²SCAN+rVV10 single points for the adatom's vibrations in the DFT code, 2 runs (49 atoms): 274 to 280 s each on 16 vCPUs (AMD EPYC 9755).", "rev-vdW-DF2 scan of a sheet's lattice constant in the DFT code (3 atoms): 22 s on 8 vCPUs (AMD EPYC).", "rev-vdW-DF2 relaxation of a clean slab, 2 runs (48 atoms): 21 to 74 s each on 16 vCPUs (AMD EPYC).", "rev-vdW-DF2 single point of a clean slab, with the search for lower states, in the DFT code (48 atoms): 48 s on 16 vCPUs (AMD EPYC).", "rev-vdW-DF2 states of a free atom in the DFT code (1 atoms): 41 s on 8 vCPUs (AMD EPYC).", "rev-vdW-DF2 points that settle a minimum, and its search for lower states, in the DFT code, 2 runs (49 atoms): 121 to 156 s each on 16 vCPUs (AMD EPYC).", "rev-vdW-DF2 points that settle a saddle, and its search for lower states, in the DFT code (49 atoms): 1,132 s on 16 vCPUs (Intel Xeon).", "PBEsol scan of a sheet's lattice constant in the DFT code (3 atoms): 12 s on 8 vCPUs (AMD EPYC).", "PBEsol relaxation of a clean slab, 2 runs (48 atoms): 11 to 49 s each on 16 vCPUs (AMD EPYC).", "PBEsol single point of a clean slab, with the search for lower states, in the DFT code (48 atoms): 43 s on 16 vCPUs (AMD EPYC).", "PBEsol states of a free atom in the DFT code (1 atoms): 16 s on 8 vCPUs (AMD EPYC).", "PBEsol points that settle a minimum, and its search for lower states, in the DFT code, 2 runs (49 atoms): 156 to 157 s each on 16 vCPUs (AMD EPYC, Intel Xeon).", "PBEsol points that settle a saddle, and its search for lower states, in the DFT code (49 atoms): 356 s on 16 vCPUs (Intel Xeon).", "HSE06+D3(BJ) single point of a clean slab, with the search for lower states, in the DFT code (48 atoms): 32 s on one H200.", "HSE06+D3(BJ) states of a free atom in the DFT code (1 atoms): 63 s on 8 vCPUs (AMD EPYC).", "HSE06+D3(BJ) single point of a clean slab, for its band edges, in the DFT code (48 atoms): 13 s on one H200.", "HSE06+D3(BJ) single points, with the search for lower states, in the DFT code (49 atoms): 56 s on one H100."]}